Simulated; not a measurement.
{"formula": "HgSnCl4", "space_group": "C2/c", "property": "electric field gradients and quadrupole couplings", "method": {"name": "r²SCAN+rVV10", "program": "dft", "known_error": "These runs use's own PAW data, which differ from the ground state's."}, "notes": ["The gradients are for atoms at rest. Vzz is the tensor's principal value of largest size. A coupling is the size of eQVzz/h, for the isotope's tabulated quadrupole moment Q (Stone, IAEA, INDC(NDS)-0833, 2021). A site's number counts its element's sites in the structure's order.", "Spin–orbit coupling is left out, which can move the gradients at and beside Hg and Sn. In our tests it moved some heavy elements' by next to nothing, and Bi's in Bi₂Se₃ by over half.", "We haven't compared a gradient at Hg with measurement, so the known error doesn't cover it.", "The remaining notes are on the crystal's structure and ground state.", "The gap of a halide in r²SCAN+rVV10 is typically 25 to 35% too narrow, by our tests."], "values": {"sites": {"Hg": {"Vzz_1e21_V_per_m2": -50.7, "asymmetry": 0.11, "Vzz_axis": "towards a neighbouring Cl", "isotope": "201Hg", "quadrupole_coupling_size_MHz": 474, "highest_NQR_line_MHz": 238}, "Sn": {"Vzz_1e21_V_per_m2": -9.19, "asymmetry": 0.33}, "Cl1": {"Vzz_1e21_V_per_m2": 21.6, "asymmetry": 0.06, "isotope": "35Cl", "quadrupole_coupling_size_MHz": 42.7, "highest_NQR_line_MHz": 21.4}, "Cl2": {"Vzz_1e21_V_per_m2": -9.72, "asymmetry": 0.74, "isotope": "35Cl", "quadrupole_coupling_size_MHz": 19.2, "highest_NQR_line_MHz": 10.4}}}, "structure": {"cell": {"a": 9.922, "b": 14.599, "c": 6.812, "beta": 136.77}, "sites": [["Hg", "4e", 0, 0.1892, 0.25], ["Sn", "4e", 0, 0.5825, 0.25], ["Cl", "8f", 0.1879, 0.205, 0.1638], ["Cl", "8f", 0.2231, 0.4569, 0.3248]], "relaxed_in": "r²SCAN+rVV10", "starting_structure": "a calculated one from the Alexandria database"}, "ground_state": {"method": "r²SCAN+rVV10", "program": "dft", "energy_above_hull_meV_per_atom": 29, "magnetic_order": "none"}, "run_times": {"this_property": ["r²SCAN+rVV10 single point with electric field gradients (12 atoms, 128 k-points): 44 s on 4 vCPUs (Intel Xeon)."]}}